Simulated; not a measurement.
{"formula": "SrPtSb", "space_group": "P-6m2", "property": "surface energy and work function", "of": {"face": "(1 0 -1 0)", "terminations": ["half a plane of Sr, with Pt at 1.30 Å beneath it as cut", "half a plane of Sr, with Sb at 1.30 Å beneath it as cut"]}, "method": {"name": "r²SCAN+rVV10 on a slab", "program": "dft", "known_error": "In our r²SCAN tests, work functions were 0.2 eV too low on average and up to 0.7 (37 faces of 16 crystals), and five elements' mean surface energies within 21% of measurement; compounds' are untested."}, "notes": ["The surface stress is rough: in our test on one face of a metal, it went from 0.8 to 1.9 N/m with the mesh and the thickness.", "The cut leaves half of one plane on each side, and a face that ends in a whole plane can have very different values.", "The cut breaks 14.7 Sr–Pt (3.45 Å), 14.7 Sr–Sb (3.45 Å) and 4.9 Pt–Sb (2.61 Å) bonds per nm², for the two new faces together.", "The slab's two sides differ, so its energy and stress are their means, and any pair of numbers is in the order of the terminations.", "The slab is bare and stoichiometric. A learned potential (PET-OMat) chose its cut and starting positions, from which r²SCAN+rVV10 relaxed it, with its middle held. A reconstruction may have been missed, and no other thickness was tried.", "The values leave out spin–orbit coupling.", "The remaining notes are on the crystal's structure and ground state.", "A real form can lie above another if it is made at high pressure or temperature. DFT can also misrank two forms, as r²SCAN puts rutile above anatase, and hcp Co above bcc."], "structure": {"cell": {"a": 4.514, "c": 4.512}, "sites": [["Sr", "1a", 0, 0, 0], ["Pt", "1d", "1/3", "2/3", 0.5], ["Sb", "1f", "2/3", "1/3", 0.5]], "relaxed_in": "r²SCAN+rVV10", "starting_structure": "a calculated one from the Materials Project", "slab": {"atoms": 24, "thickness_A": 15.6, "surface_cell": {"a": 4.51, "b": 9.02, "gamma": 90.0}}}, "values": {"mean_surface_energy_J_per_m2": 1.22, "work_function_eV": [2.08, 3.06], "mean_tensile_surface_stress_averaged_over_directions_N_per_m": 0.0, "outer_atoms_move_out_from_slab_middle_A": [{"Sr": -0.18}, {"Sr": -0.53}]}, "ground_state": {"method": "r²SCAN+rVV10", "program": "dft", "energy_above_hull_meV_per_atom": 6, "magnetic_order": "none"}, "notes_on_the_results": {"notes": ["Relaxing forms new Pt–Pt bonds of 2.90 Å.", "Another cut of this face gives 1.14 J/m², as the mean of its two sides.", "The remaining notes are on the crystal's structure and ground state.", "The crystal lies 6 meV per atom above another structure of this formula, one from Alexandria in space group I4_1md."]}, "run_times": {"this_property": ["The learned potential PET-OMat, first guess at the structure, which DFT may not use (3 atoms): 14 s on 4 vCPUs (Intel Xeon).", "The learned potential PET-OMat, screening and relaxations of candidate slabs, 3 runs (at most 112 atoms): from 22 s (1 face) to 1.8 min (12 faces) on 16 vCPUs (Intel Xeon), summing to 2.7 min.", "r²SCAN+rVV10 relaxation in a fixed cell, 5 runs (cell with vacuum): from 15 s (9 atoms, 64 k-points, 5 steps) to 55 s (18 atoms, 40 k-points, 6 steps) on 16 vCPUs (AMD EPYC), summing to 3.4 min.", "r²SCAN+rVV10 single point, 5 runs: from 20 s (6 atoms, 1,260 k-points) to 52 s (24 atoms, 72 k-points, cell with vacuum) on 16 vCPUs (AMD EPYC), summing to 3.4 min.", "r²SCAN+rVV10 single point, 4 runs: from 12 s (3 atoms, 2,160 k-points) to 78 s (3 atoms, 3,168 k-points) on 4 vCPUs (AMD EPYC), summing to 2.9 min.", "Together these used 2.7 vCPU-hours.", "These runs were for 5 cuts of its faces together."]}}